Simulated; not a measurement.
{"formula": "Fr2NaEuBr6", "space_group": "Fm-3m", "property": "Mössbauer parameters", "of": {"nucleus": "151Eu"}, "method": {"name": "r²SCAN+rVV10", "program": "dft", "known_error": "In our tests its isomer shifts missed 26 measured ones by 1.3 mm/s on average, of a range of 14."}, "notes": ["The parameters are for atoms at rest. Velocities are for the γ ray of 21.54 keV. The coupling is eQVzz, for the ground level's tabulated quadrupole moment Q of +903 mb (Stone, IAEA, INDC(NDS)-0833, 2021).", "The isomer shift is against EuF₃, from the density at the nucleus by a straight line that is fitted to the measured shifts of 26 sites. It spreads the shifts of Eu(II) about half as widely again as they are measured. For Eu(III) it has held only in oxides and a fluoride. Beside Cl and Br, r²SCAN left that ion partly divalent, and its shift 4 mm/s too low. We haven't compared this nucleus's calculated couplings with measured ones.", "Spin–orbit coupling is left out, which can move the gradients at and beside Eu. In our tests it moved some heavy elements' by next to nothing, and Bi's in Bi₂Se₃ by over half.", "The gradients are those of the magnetic state, whose order, uneven filling of the orbitals or slight distortion can give a site a gradient or an asymmetry that the structure's symmetry forbids.", "The remaining notes are on the crystal's structure and ground state.", "Nearly all the compounds of Fr from which the hull is built are copies of like elements' compounds, so a missing competing phase is likelier than usual.", "r²SCAN puts Eu's filled 4f levels too high, which narrows the gap of a compound of divalent Eu or closes it, and its volume can be 5% too small. It also binds trivalent Eu too weakly, by about 0.6 eV for each Eu atom beyond its usual error, in our test against measurement.", "Beside the open 4f shell of trivalent Ce, Eu or Yb, the gap in r²SCAN+rVV10 usually opens at the 4f levels, and was 4 to 8 times too narrow in our tests on five oxides.", "r²SCAN+rVV10 can choose the wrong magnetic order, or give one to a crystal that really has none."], "caution": "The crystal's structure or ground state is in some doubt; see the notes after the results.", "structure": {"cell": {"a": 11.348}, "sites": [["Fr", "8c", 0.25, 0.25, 0.25], ["Na", "4a", 0, 0, 0], ["Eu", "4b", 0.5, 0.5, 0.5], ["Br", "24e", 0.2509, 0, 0]], "relaxed_in": "r²SCAN+rVV10", "starting_structure": "a guess, made by putting other elements into another crystal's structure, with its cell estimated from like compounds, by learned potentials and a fit to DFT's volumes"}, "values": {"sites": {"Eu": {"isomer_shift_mm_per_s": -0.9, "quadrupole_coupling_mm_per_s": null}}}, "ground_state": {"method": "r²SCAN+rVV10", "program": "dft", "energy_above_hull_meV_per_atom": 0, "magnetic_order": "antiferromagnetic", "kind_of_order_is_decided_in_this_method": false}, "notes_on_the_results": {"notes": ["At Eu the calculation gives a quadrupole coupling eQVzz of +0.53 mm/s, from Vzz = +0.42 along ⟨111⟩ and η = 0, with Vzz in 10²¹ V/m².", "No quadrupole coupling is given as a value, since the f shell isn't half full, and this calculation can't be relied on for which of its orbitals are filled.", "No hyperfine field is given, since in our tests at Eu and Gd its contact part was 3 to 8 times the whole measured field.", "The structure's symmetry would allow no gradient at Eu, but the magnetic order, or a distortion too slight to be shown, breaks that symmetry.", "The remaining notes are on the crystal's structure and ground state.", "Its Eu has a moment of about 6 μB, which marks it as trivalent, or nearly so. The real trivalent ion has no moment in its ground state, since its orbital moment, which is left out here, cancels its spin. r²SCAN+rVV10 also puts its one empty majority-spin 4f level at or just above the Fermi level, which closes any real gap or makes it far too narrow.", "The magnetic order is undecided, since the lowest states are too close to rank with confidence. The spins lie 8.0 Å or more apart and hardly couple, so they would be paramagnetic at all but the lowest temperatures.", "A distortion to a lower symmetry strains the crystal by up to 1.3%, which is averaged out in the structure that is given."]}, "run_times": {"this_property": ["r²SCAN+rVV10 single point with electric field gradients (20 atoms, 64 k-points, spin-polarised): 2.3 min on 16 vCPUs (Intel Xeon)."]}}